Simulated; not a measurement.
{"formula": "Mg5RhPd4", "space_group": "P4/mmm", "property": "relaxed structure and formation energy", "method": {"name": "r²SCAN", "program": "dft", "known_error": "On alloys and other crystals with few anions or none in our tests, it missed measured formation enthalpies by 0.05 eV per atom and volumes by 1.5% on average. Its competing phases and elements may have used any of our builds. Put on one zero, their energies agreed within 0.13 meV per atom in nine of ten, but about one magnetic run in fifty ended in another state."}, "notes": ["A learned potential took the relaxation's first steps, and DFT finished it. No distortion of lower symmetry was looked for, except any that an order of spins or orbitals brings, so the crystal may be unstable against one.", "The hull is built from a list of measured and predicted phases of these elements, in the same method. Most of those were relaxed by a learned potential and then loosely by DFT, which in a few left the potential's cell as it was.", "In our tests the cohesive energies of 22 transition metals missed by 0.4 eV per atom on average, and a compound carries its elements' errors in proportion.", "The states at the Fermi level are averaged over about 0.1 eV.", "A label such as Mg1 counts that element's sites, in the structure's order.", "The formation energy is relative to hcp Mg, fcc Rh and fcc Pd (ferromagnetic in r²SCAN, unlike the real metal; the moments lower that metal by about 10 meV per Pd atom).", "Our list of phases has no other structure of this formula, so none was compared."], "structure": {"cell": {"a": 3.171, "c": 15.369}, "sites": [["Mg", "1a", 0, 0, 0], ["Mg", "2g", 0, 0, 0.2017], ["Mg", "2g", 0, 0, 0.4049], ["Rh", "1d", 0.5, 0.5, 0.5], ["Pd", "2h", 0.5, 0.5, 0.1005], ["Pd", "2h", 0.5, 0.5, 0.3012]], "relaxed_in": "r²SCAN", "before_relaxation": {"source": "a calculated one from the Alexandria database", "space_group": "P4/mmm", "cell": {"a": 3.208, "c": 15.433}, "sites": [["Mg", "1a", 0, 0, 0], ["Mg", "2g", 0, 0, 0.2008], ["Mg", "2g", 0, 0, 0.4045], ["Rh", "1d", 0.5, 0.5, 0.5], ["Pd", "2h", 0.5, 0.5, 0.1002], ["Pd", "2h", 0.5, 0.5, 0.3007]]}}, "values": {"formation_energy_eV_per_atom": -0.688, "energy_above_hull_meV_per_atom": 6, "cohesive_energy_eV_per_atom": 3.73, "band_gap_eV": 0.0, "states_at_fermi_level_per_eV_per_atom": 0.27, "unenhanced_sommerfeld_coefficient_mJ_per_K2_per_mol_of_atoms": 0.63, "density_g_per_cm3": 6.98, "volume_Å3_per_atom": 15.46, "magnetic_order": "none", "dimensions_of_bonding": 3, "is_polar": false, "nearest_neighbours_Å": {"Mg–Rh": 2.68, "Mg–Pd": 2.71}, "neighbours": {"Mg1": "8 Pd at 2.72 Å and 6 Mg (2 at 3.10 and 4 at 3.17 Å)", "Mg2": "8 Pd (4 at 2.71 and 4 at 2.73 Å) and 6 Mg (1 at 3.10, 1 at 3.12 and 4 at 3.17 Å)", "Mg3": "4 Rh at 2.68 Å, 4 Pd at 2.75 Å and 6 Mg (1 at 2.92, 1 at 3.12 and 4 at 3.17 Å)", "Rh": "8 Mg at 2.68 Å and 2 Pd at 3.05 Å", "Pd1": "8 Mg (4 at 2.72 and 4 at 2.73 Å) and 6 Pd (2 at 3.09 and 4 at 3.17 Å)", "Pd2": "8 Mg (4 at 2.71 and 4 at 2.75 Å), 1 Rh at 3.05 Å and 5 Pd (1 at 3.09 and 4 at 3.17 Å)"}, "shortest_distances_of_other_pairs_Å": {"Rh–Rh": 3.17}, "lowest_mixture_of_other_formulas": [{"formula": "Mg6RhPd5", "space_group": "Cmmm", "share_of_atoms": 0.8, "formation_energy_eV_per_atom": -0.698, "structure_is_from": "Alexandria"}, {"formula": "Mg3RhPd2", "space_group": "Cmmm", "share_of_atoms": 0.2, "formation_energy_eV_per_atom": -0.676, "structure_is_by_analogy": true}], "energy_above_that_mixture_meV_per_atom": 6}, "notes_on_the_results": {"notes": ["The relaxed crystal is itself among the listed phases, one from Alexandria.", "No lower state came from starting with parallel spins."]}, "run_times": {"relaxation_and_ground_state": ["The learned potential PET-MAD, first guess at the structure, which DFT may not use (10 atoms): 10 s on 4 vCPUs (AMD EPYC).", "r²SCAN single point, 5 runs (10 atoms): from 10 s (50 k-points, spin-polarised) to 19 s (256 k-points, spin-polarised, light settings) on 4 vCPUs (AMD EPYC), summing to 75 s.", "r²SCAN relaxation, 2 runs (10 atoms): 9 s (288 k-points, 5 steps) and 9 s (576 k-points, 4 steps) on 16 vCPUs (AMD EPYC).", "r²SCAN single point with band energies (10 atoms, 288 k-points, bands at 162 k-points): 12 s on 16 vCPUs (AMD EPYC).", "Together these used 14 vCPU-minutes."]}}